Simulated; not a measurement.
{"formula": "SnGe3Te4", "space_group": "Pmmm", "property": "surface energy and work function", "of": {"face": "(1 0 2)", "termination": "SnGe3Te4, with SnGe3Te4 at 3.02 Å beneath it as cut"}, "method": {"name": "r²SCAN+rVV10 on a slab", "program": "dft", "known_error": "In our r²SCAN tests, work functions were 0.2 eV too low on average and up to 0.7 (37 faces of 16 crystals), and five elements' mean surface energies within 21% of measurement; compounds' are untested."}, "notes": ["The surface stress is rough: in our test on one face of a metal, it went from 0.8 to 1.9 N/m with the mesh and the thickness.", "The cut breaks 8.2 Ge–Te (2.95 to 3.04 Å) and 2.7 Sn–Te (3.10 Å) bonds per nm², for the two new faces together.", "The slab is bare and stoichiometric. A learned potential (PET-OMat) chose its cut and starting positions, from which r²SCAN+rVV10 relaxed it, with its middle held. A reconstruction may have been missed, and no other thickness was tried.", "The values leave out spin–orbit coupling."], "caution": "Some of these results are doubtful; see the notes after them.", "structure": {"cell": {"a": 4.267, "b": 6.049, "c": 8.554}, "sites": [["Sn", "1a", 0, 0, 0], ["Ge", "1c", 0, 0, 0.5], ["Ge", "2t", 0.5, 0.5, 0.2531], ["Te", "1e", 0, 0.5, 0], ["Te", "1g", 0, 0.5, 0.5], ["Te", "2s", 0.5, 0, 0.2622]], "relaxed_in": "r²SCAN+rVV10", "starting_structure": "a calculated one from the Alexandria database", "slab": {"atoms": 32, "thickness_A": 12.1, "surface_cell": {"a": 6.05, "b": 12.08, "gamma": 90.0}}}, "values": {"surface_energy_J_per_m2": 0.35, "work_function_eV": null, "tensile_surface_stress_averaged_over_directions_N_per_m": -0.4, "outer_atoms_move_out_from_slab_middle_A": {"Te": {"least": -0.17, "greatest": -0.03}, "Ge": -0.24, "Sn": -0.11}}, "ground_state": {"method": "r²SCAN+rVV10", "program": "dft", "energy_above_hull_meV_per_atom": 53, "magnetic_order": "none"}, "notes_on_the_results": {"notes": ["The crystal has next to no gap, but the slab has one of 0.40 eV, and its Fermi level is taken at the middle of that. So its levels are unreliable, and aren't given as values.", "Relaxed in a learned potential, the crystal itself gains a little by distorting, which may have lowered this surface energy by up to 0.03 J/m².", "The atoms of so soft a crystal can stay where the learned potential left them, with forces under the limit, so the outer atoms' moves are unsure.", "The remaining notes are on the crystal's structure and ground state.", "Another structure of this formula, one from Alexandria in space group Pmn2_1, lies 13 meV per atom below the crystal.", "The ground state's bands, in r²SCAN+rVV10, touch or overlap only slightly, and that functional can close a real gap."]}, "run_times": {"this_property": ["The learned potential PET-OMat, first guess at the structure, which DFT may not use (8 atoms): 15 s on 4 vCPUs (Intel Xeon).", "The learned potential PET-OMat, screening and relaxations of candidate slabs, 4 runs (at most 128 atoms): from 26 s (1 face) to 2.3 min (13 faces) on 16 vCPUs, summing to 4.2 min.", "r²SCAN+rVV10 relaxation in a fixed cell, 6 runs (cell with vacuum): from 26 s (16 atoms, 54 k-points, 4 steps) to 51 s (32 atoms, 18 k-points, 5 steps) on 16 vCPUs (AMD EPYC), summing to 4.1 min.", "r²SCAN+rVV10 single point, 10 runs: from 12 s (8 atoms, 1,008 k-points) to 47 s (32 atoms, 63 k-points, cell with vacuum) on 16 vCPUs (AMD EPYC), summing to 4.9 min.", "r²SCAN+rVV10 single point with band energies, 6 runs (cell with vacuum): from 37 s (16 atoms, 117 k-points, bands at 26 k-points) to 61 s (24 atoms, 63 k-points, bands at 16 k-points) on 16 vCPUs (AMD EPYC), summing to 5.0 min.", "Together these used 4.9 vCPU-hours.", "These runs were for 6 cuts of its faces together."]}}